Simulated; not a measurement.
{"formula": "CoNi5", "space_group": "Amm2", "property": "magnetic moments under pressure", "method": {"name": "r²SCAN, from cells of slightly less and more volume with the shape and atoms relaxed, at 0 K", "program": "dft", "known_error": "In our tests of r²SCAN on three strongly magnetic metals, the net moment's fall with pressure was within 12% of the measured one in two of them, but three times too small in YFe₂, and in 29 crystals whose d ln m/d ln V was 1 or more, another meta-GGA found no magnetic order in half, and typically differed by a factor of two in the rest."}, "notes": ["The remaining notes are on the crystal's structure and ground state.", "r²SCAN puts the magnetic metals Cr, Fe and Co too low in energy beside many of their compounds, so one that has been made can seem unstable, most of all where that element is among its competing phases.", "r²SCAN can give a metal moments that are too large, or that the real one lacks, and can choose the wrong order."], "caution": "The crystal's structure or ground state is in some doubt; see the notes after the results.", "values": {"log_moment_slope_with_log_volume": 0.59, "hydrostatic_bulk_modulus_GPa": 222}, "structure": {"cell": {"a": 4.031, "b": 2.447, "c": 12.821}, "sites": [["Co", "2a", 0, 0, 0], ["Ni", "2a", 0, 0, 0.3334], ["Ni", "2a", 0, 0, 0.6655], ["Ni", "2b", 0.5, 0, 0.1089], ["Ni", "2b", 0.5, 0, 0.4416], ["Ni", "2b", 0.5, 0, 0.7749]], "relaxed_in": "r²SCAN", "starting_structure": "a calculated one from the Alexandria database"}, "ground_state": {"method": "r²SCAN", "program": "dft", "energy_above_hull_meV_per_atom": 36, "magnetic_order": "ferromagnetic"}, "notes_on_the_results": {"notes": ["With 2% less and more volume (steps of 0.02 in ln V), and the shape and atoms relaxed, in the same magnetic order, the pressure changes by +4.66 and −4.22 GPa, which is a bulk modulus of 222 GPa. Each 1% of volume changes a by 0.35%, b by 0.32% and c by 0.33%.", "The integral of the spin density's size, which is 1.10 μB per atom, changes by −1.15% when squeezed and by +1.21% when stretched, so d ln m/d ln V is 0.59. The net moment changes by −0.049 and +0.054 μB per formula unit.", "The remaining notes are on the crystal's structure and ground state.", "Another structure of this formula, one from Alexandria in space group P4/mmm, lies 30 meV per atom below the crystal."]}, "run_times": {"this_property": ["r²SCAN relaxation in a fixed cell, 8 runs (6 atoms, 1,440 k-points, spin-polarised): from 29 s (3 steps) to 84 s (4 steps) on 16 vCPUs, summing to 6.5 min."]}}